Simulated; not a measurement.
{"formula": "BeCN2", "space_group": "I-42d", "property": "point defect", "of": {"defect": "interstitial H"}, "method": {"name": "r²SCAN supercell at one k-point, searched from several starting structures in PBEsol, corrected for its size, and set against HSE06's band edges", "program": "VASP 6.6.1, with our DFT code for the band edges and the permittivity, and pydefect 0.10.1 for the correction", "known_error": "Hydrogen's levels were 0.07 eV from measured ones on average in eight semiconductors, though in wide gaps it came out deep where a shallow state is also seen; formation energies were 0.5 eV off for Schottky and Frenkel pairs, nearly all in halides, and a like calculation of neutral oxygen vacancies was 0.8 eV off."}, "notes": ["Charges from +1 to −1 were calculated, in a supercell of 128 atoms whose images lie 10.9 Å apart. There, at one mean-value k-point, away from Γ, VASP relaxed ten defect structures with PBEsol, and then, with r²SCAN, the best at each charge that the defect held. A relaxation stops, often at its first step in the second functional, once it is predicted to gain under 4 meV more in the first or 8 meV in the second, and that gain is counted. One that runs out of steps may have up to 50 meV left. The size correction (after Kumagai and Oba) uses a static permittivity of 5.3 to 9.0 by axis.", "Only its likeliest places were calculated, so a lower one may have been missed. Only the nearest neighbours are listed, so longer bonds may be left out. HSE06 often makes so wide a gap too narrow, by a few tenths of an eV or, in the widest, by over 2 eV, so levels may lie further from one edge or both than is given, and one just inside the true gap may be missed. The edges' error also passes into the formation energies of charged states, and of those with a shallow or localised carrier.", "The remaining notes are on the crystal's structure and ground state.", "The gap in r²SCAN is typically 20 to 30% too narrow, by our tests."], "caution": "The crystal's structure or ground state is in some doubt; see the notes after the results.", "structure": {"cell": {"a": 7.723, "c": 5.052}, "sites": [["Be", "8d", 0.0525, 0.25, 0.125], ["C", "8d", 0.5625, 0.25, 0.125], ["N", "16e", 0.0708, 0.6977, 0.3977]], "relaxed_in": "r²SCAN", "starting_structure": "a guess, made by putting other elements into another crystal's structure, and relaxing or resizing it with learned potentials"}, "values": {"host_band_gap_eV": 5.8, "stable_charges": [1, -1], "transition_levels": [{"charges": "+1/-1", "above_valence_band_eV": 2.88, "below_conduction_band_eV": 2.93}], "formation_energy_with_fermi_level_at_valence_band_top_eV": {"+1": -0.6, "0": 2.63, "-1": 5.15}, "formation_energy_with_fermi_level_in_mid_gap_eV": 2.25, "growth_for_these_energies": {"favours_the_defect": "most", "chemical_potentials_from_elements_at_0_K_eV": {"H": -0.71}, "in_equilibrium_with": ["H₂ gas at 1000 K and 1 bar"]}, "capture_of_a_carrier": {"charge_before": 0, "captures": "hole", "zero_phonon_line_eV": 3.24, "relaxation_energy_eV": 3.53, "mean_phonon_energy_meV": null, "huang_rhys_factor": null, "classical_barrier_to_nonradiative_capture_eV": null, "emission_peak_if_radiative_eV": null, "emission_width_at_300_K_eV": null}}, "ground_state": {"method": "r²SCAN", "program": "our DFT code", "energy_above_hull_meV_per_atom": 61, "magnetic_order": "none"}, "notes_on_the_results": {"notes": ["Aligned by the mean electrostatic potential, HSE06's valence-band top lies 0.56 eV below r²SCAN's, and its conduction-band bottom 0.34 eV above r²SCAN's, whose gap is 4.90 eV with the supercell's settings. Unless it is said below, a deep level stays put while those edges move, so its depth changes by that edge's shift.", "The level (+1/−1) takes more than one electron at once (negative U), and there the charge 0 lies 0.36 eV higher.", "At a charge of +1, it has 1 N at 1.04 Å, and one Be atom has moved 0.8 Å off its site. At a charge of −1, it has 1 C at 1.12 Å.", "At a charge of 0 the defect can capture a hole from the valence-band top, which frees 3.24 eV. The atoms then rearrange, by 4.6 amu^½ Å in mass-weighted distance, and give 3.53 eV to phonons, which is more than that, so it gives off no light. Of that relaxation, 0.14 eV is the correction for the cell's size, mostly for the ions' polarisation beyond it. The motion and its forces are only those within the cell. An atom moves by 1.5 Å or more, so that distance is too long if a like site lies nearer. By the forces that set off that motion, the phonons' mean energy is 21 meV, and so the Huang–Rhys factor is 167. The two states' parabolas cross 0.01 eV up, which is the classical barrier to capture without light. Any error in HSE06's gap passes into these energies. This capture is at the level (+1/0), 3.24 eV above the valence-band top and 2.57 eV below the conduction-band bottom. That isn't among the levels above, since the state at a charge of 0 misses being stable by 0.36 eV where it comes nearest. In that state, with one unpaired electron and 72% of the atoms' spin on one N, it has 1 C at 1.12 Å. One pair of parabolas doesn't describe so long a move, so the phonons' energy, the Huang–Rhys factor and the barrier can't be trusted. The hole is taken from its band's edge, though by this method it first traps itself in this crystal, by 0.51 eV, which would lower the zero-phonon line by as much. In our tests in GaN, this method's emission peaks were 0.15 to 0.9 eV too low.", "H₂ is taken as no richer than at 1000 K and 1 bar, and all else is at 0 K. With the Fermi level less than 0.60 eV above the valence-band top, or less than 0.65 eV below the conduction-band bottom, its energy is below zero, so it would form until it had pushed the Fermi level back.", "The remaining notes are on the crystal's structure and ground state.", "The crystal lies 61 meV per atom above another structure of this formula, one from our own calculations in space group Cmc2_1."]}, "run_times": {"this_property": ["Our DFT code, r²SCAN single point (16 atoms, 81 k-points): 6 s on 4 vCPUs (AMD EPYC).", "Our DFT code, HSE06 single point with band energies (16 atoms, 45 k-points, bands at 3 k-points): 34 s on 16 vCPUs (AMD EPYC).", "Our DFT code, r²SCAN single point with band energies (16 atoms, 6×6×6 k-mesh, bands at 4 k-points): 9 s on 4 vCPUs (AMD EPYC).", "Our DFT code, r²SCAN DFPT Γ-point phonons, permittivity and Born charges with their ground state (16 atoms, 81 k-points, further k-points of its own for the field's response): 21 s on 16 vCPUs (AMD EPYC).", "pydefect, finite-size charge corrections, 12 runs: 2 to 3 s each on 4 vCPUs (AMD EPYC), summing to 29 s.", "Its runs, timed or not, include those on the perfect crystal, and any on an element, but not those behind its hull of competing phases."]}}